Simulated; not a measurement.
{"formula": "MgHg3Te4", "space_group": "P-43m", "property": "point defect", "of": {"defect": "Al on Mg's site"}, "method": {"name": "r²SCAN+rVV10 supercell at one k-point, searched from several starting structures in PBEsol, corrected for its size, and set against HSE06's band edges", "program": "VASP 6.6.1, with our DFT code for the band edges and the permittivity, and pydefect 0.10.1 for the correction", "known_error": "Twenty donors' levels were 0.15 eV from measured ones on average, but the seven deeper than 0.1 eV were 0.4 off and the worst 1.4; formation energies were 0.5 eV off for Schottky and Frenkel pairs, nearly all in halides, and a like calculation of neutral oxygen vacancies was 0.8 eV off."}, "notes": ["Charges from +1 to −1 were calculated, in a supercell of 48 atoms whose images lie 11.3 Å apart. There, at one mean-value k-point, away from Γ, VASP relaxed nine defect structures with PBEsol, and then, with r²SCAN+rVV10, the best at each charge that the defect held. A relaxation stops, often at its first step in the second functional, once it is predicted to gain under 4 meV more in the first or 8 meV in the second, and that gain is counted. One that runs out of steps may have up to 50 meV left. The size correction (after Kumagai and Oba) uses a static permittivity of 16.8, from our DFT code's perturbation theory with r²SCAN. That functional gives this crystal a direct gap of only 0.40 eV, so the permittivity is a rough one, from a coarse k-mesh that avoids the points of high symmetry.", "Only the nearest neighbours are listed, so longer bonds may be left out.", "The remaining notes are on the crystal's structure and ground state.", "The ground state's two gaps alone don't show whether spin–orbit coupling has inverted the bands.", "With spin–orbit coupling a gap in r²SCAN+rVV10 is usually too narrow, unless the bands are inverted, so it needn't be nearer the real one than the gap without."], "caution": "Some of these results are doubtful; see the notes after them.", "values": {"host_band_gap_eV": 0.77, "stable_charges": [1, 0], "transition_levels": [{"charges": "+1/0", "above_valence_band_eV": 0.76, "below_conduction_band_eV": 0.0, "kind": "shallow donor"}], "formation_energy_with_fermi_level_at_valence_band_top_eV": {"+1": -0.59, "0": 0.17}, "formation_energy_with_fermi_level_in_mid_gap_eV": -0.21, "growth_for_these_energies": {"favours_the_defect": "most", "chemical_potentials_from_elements_at_0_K_eV": {"Al": -0.95, "Mg": -1.74}, "in_equilibrium_with": ["the phases into which the crystal would decompose, in its place", "elemental Hg", "solid HgTe from the Materials Project", "solid MgTe from the Materials Project", "solid HgAl₂Te₄ from the Materials Project"]}}, "structure": {"cell": {"a": 6.504}, "sites": [["Mg", "1a", 0, 0, 0], ["Hg", "3c", 0, 0.5, 0.5], ["Te", "4e", 0.2473, 0.2473, 0.2473]], "relaxed_in": "r²SCAN+rVV10", "starting_structure": "a calculated one, made by putting other elements into a structure from the Materials Project or the Crystallography Open Database and relaxing it with the learned potential PET-OMat"}, "ground_state": {"method": "r²SCAN+rVV10", "program": "our DFT code", "energy_above_hull_meV_per_atom": 13, "magnetic_order": "none"}, "notes_on_the_results": {"notes": ["Aligned by the mean electrostatic potential, HSE06's valence-band top lies 0.21 eV below r²SCAN+rVV10's, and its conduction-band bottom 0.19 eV above r²SCAN+rVV10's, whose gap is 0.36 eV with the supercell's settings. These values leave out spin–orbit coupling, which narrows the ground state's gap by 0.24 eV. Unless it is said below, a deep level stays put while those edges move, so its depth changes by that edge's shift.", "The level (+1/0) is shallow: no deeper state of its electron was found by a search that began in PBEsol, and a hydrogen-like model with a calculated band mass of 0.07 free-electron masses binds it by under 0.01 eV.", "At a charge of +1, it has 4 Te at 2.66 Å, where Mg had 4 Te at 2.79 Å.", "These energies put the crystal 13 meV per atom above its competing phases of other formulas, which is within the functional's error, so it is taken as level with them, which narrows the chemical potentials' range or fixes them.", "At a charge of −1 the extra electrons spread widely from each of the search's usual starting structures that settled in PBEsol, whose conduction band lies too low. A DX centre isn't ruled out.", "With the Fermi level less than 0.59 eV above the valence-band top its energy is below zero, so it would form until it had pushed the Fermi level back.", "Another form of this crystal is 1 meV per atom lower, so this one may be unstable to a distortion that this supercell can't hold.", "The remaining notes are on the crystal's structure and ground state.", "In r²SCAN+rVV10, a gap as narrow as this crystal's is often half the real one, or less."]}, "run_times": {"this_property": ["Our DFT code, r²SCAN single point, 2 runs (8 atoms): 5 s (32 k-points) and 10 s (128 k-points) on 4 vCPUs (Intel Xeon 6975P-C).", "Our DFT code, r²SCAN single point with band energies, 3 runs (8 atoms, 5×5×5 k-mesh): from 7 s (bands at 4 k-points) to 26 s (bands at 36 k-points) on 4 vCPUs, summing to 45 s.", "Our DFT code, HSE06 single point with band energies (8 atoms, 54 k-points, bands at 1 k-point): 41 s on 16 vCPUs (AMD EPYC).", "Our DFT code, r²SCAN DFPT permittivity and Born charges with their ground state (8 atoms, 32 k-points): 5.0 min on 4 vCPUs (Intel Xeon 6975P-C).", "Our DFT code, r²SCAN DFPT Γ-point phonons with their ground state (8 atoms, 32 k-points): 13 min on 4 vCPUs (Intel Xeon 6975P-C).", "pydefect, finite-size charge corrections, 8 runs: 2 to 3 s each on 4 vCPUs (AMD EPYC), summing to 20 s.", "Its runs, timed or not, include those on the perfect crystal, and any on an element, but not those behind its hull of competing phases."]}}